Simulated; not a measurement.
{"formula": "SnNb5Se8", "space_group": "C2/m", "property": "Bader charges", "method": {"name": "r²SCAN, with Bader's analysis of the density", "program": "our DFT code", "known_error": "In our tests on over 100 crystals, our DFT code's and VASP's mean charges of an element differed by 0.01 e in the median, and by about 0.3 e at most, in perchlorates, where our DFT code's match a calculation with all the electrons."}, "notes": ["Sites are numbered by element in the order of the structure's list, and are given only where an element's atoms differ by 0.05 e or more.", "A Bader charge is not an oxidation state: in a salt it's usually smaller, and in an alloy it also counts how the atoms share the space.", "Our own script averages the atoms' charges, and gives any maximum of the density on a bond between two like atoms of a non-metal or metalloid to those atoms.", "Electrons between the atoms, as in an electride, count as an atom's unless the density has a maximum there.", "The values leave out spin–orbit coupling."], "structure": {"cell": {"a": 18.653, "b": 3.451, "c": 9.376, "beta": 103.19}, "sites": [["Sn", "2a", 0, 0, 0], ["Nb", "2d", 0, 0.5, 0.5], ["Nb", "4i", 0.1404, 0, 0.5015], ["Nb", "4i", 0.2128, 0, 0.8722], ["Se", "4i", 0.0691, 0, 0.6992], ["Se", "4i", 0.2597, 0, 0.3402], ["Se", "4i", 0.3493, 0, 0.9908], ["Se", "4i", 0.4146, 0, 0.6904]], "relaxed_in": "r²SCAN", "starting_structure": "a calculated one from the Materials Project"}, "values": {"mean_charges_e": {"Sn": 0.73, "Nb": 1.32, "Se": -0.92}, "charges_of_unlike_sites_e": {"Nb1": 1.22, "Nb2": 1.42, "Nb3": 1.29, "Se1": -0.92, "Se2": -1.01, "Se3": -0.89, "Se4": -0.86}, "mean_basin_volumes_Å3": {"Sn": 26.0, "Nb": 14.4, "Se": 24.5}}, "ground_state": {"method": "r²SCAN", "program": "our DFT code", "energy_above_hull_meV_per_atom": 115, "magnetic_order": "none"}, "run_times": {"this_property": ["Our DFT code, r²SCAN single point with Bader charges (14 atoms, 360 k-points, spin-polarised): 1.8 min on 16 vCPUs (AMD EPYC)."]}}